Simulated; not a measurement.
{"formula": "Se2S", "space_group": "P2_1", "property": "Raman spectrum", "method": {"name": "harmonic modes at Γ, from force constants by displacements in r²SCAN+rVV10, and Born charges and Raman tensors by perturbation theory in r²SCAN, with Placzek's formula for a powder's areas at 532 nm and 300 K, off resonance", "program": "The DFT code, with our own scripts for the modes, their symmetries and their areas", "known_error": "In our tests on 40 insulators, half of 110 measured Raman lines were met within 1.4%, and nine in ten within 7%; the line of largest area was the one that is measured strongest in 8 of 10 crystals (whose spectra we took from memory), and no efficiency was set against a measured one."}, "notes": ["Strongest means of largest area. Widths aren't calculated, and a narrow line may stand taller.", "Only a few kinds of bond are examined in naming a mode's motion, so it may also stretch others.", "Polar modes are given at their transverse frequencies, with only the Raman area that is scattered within about 15 cm⁻¹ of those. Their longitudinal and oblique waves scatter at other frequencies, and are left out of the lines, the total and the shares.", "The remaining notes are on the crystal's structure and ground state.", "The gap in r²SCAN+rVV10 is typically 20 to 30% too narrow, by our tests."], "caution": "Some of these results are doubtful; see the notes after them.", "structure": {"cell": {"a": 4.089, "b": 8.247, "c": 4.764, "beta": 89.32}, "sites": [["Se", "2a", -0.0172, 0, 0.4269], ["Se", "2a", 0.3748, 0.6044, 0.2187], ["S", "2a", -0.0367, 0.197, 0.1092]], "relaxed_in": "r²SCAN+rVV10", "starting_structure": "a calculated one from the Alexandria database"}, "values": {"lines_allowed_by_symmetry": 15, "strongest_line_cm-1": 328, "strongest_line_percent_of_area": 24, "strongest_line_efficiency_1e-9_per_cm_per_sr": 5400, "total_efficiency_1e-9_per_cm_per_sr": 23000, "lines": [{"frequency_cm-1": 29, "symmetry": "A", "area_percent_of_strongest": null, "kinetic_energy_and_motion": "Se 82%, S 18%"}, {"frequency_cm-1": 36, "symmetry": "A", "area_percent_of_strongest": null, "kinetic_energy_and_motion": "Se 84%, S 16%"}, {"frequency_cm-1": 65, "symmetry": "B", "area_percent_of_strongest": 2, "kinetic_energy_and_motion": "Se 87%"}, {"frequency_cm-1": 98, "symmetry": "A", "area_percent_of_strongest": 42, "kinetic_energy_and_motion": "Se 82%, S 18%"}, {"frequency_cm-1": 98, "symmetry": "B", "area_percent_of_strongest": 14, "kinetic_energy_and_motion": "Se 80%, S 20%"}, {"frequency_cm-1": 154, "symmetry": "B", "area_percent_of_strongest": 1, "kinetic_energy_and_motion": "Se 84%, S 16%"}, {"frequency_cm-1": 159, "symmetry": "A", "area_percent_of_strongest": 60, "kinetic_energy_and_motion": "Se 88%"}, {"frequency_cm-1": 182, "symmetry": "A", "area_percent_of_strongest": 36, "kinetic_energy_and_motion": "S 68%, Se 32%"}, {"frequency_cm-1": 182, "symmetry": "B", "area_percent_of_strongest": 9, "kinetic_energy_and_motion": "S 67%, Se 33%"}, {"frequency_cm-1": 233, "symmetry": "A", "area_percent_of_strongest": 42, "kinetic_energy_and_motion": "Se 100%"}, {"frequency_cm-1": 234, "symmetry": "B", "area_percent_of_strongest": 12, "kinetic_energy_and_motion": "Se 99%"}, {"frequency_cm-1": 328, "symmetry": "A", "area_percent_of_strongest": 100, "kinetic_energy_and_motion": "S 76%, Se 24%; stretches Se–S"}, {"frequency_cm-1": 329, "symmetry": "B", "area_percent_of_strongest": 25, "kinetic_energy_and_motion": "S 75%, Se 25%; stretches Se–S"}, {"frequency_cm-1": 349, "symmetry": "A", "area_percent_of_strongest": 63, "kinetic_energy_and_motion": "S 75%, Se 25%; stretches Se–S"}, {"frequency_cm-1": 350, "symmetry": "B", "area_percent_of_strongest": 15, "kinetic_energy_and_motion": "S 74%, Se 26%; stretches Se–S"}], "optical_modes_by_where_symmetry_allows_them": {"Raman and infrared": "8A + 7B"}, "mean_electronic_permittivity": 7.6}, "ground_state": {"method": "r²SCAN+rVV10", "program": "dft", "energy_above_hull_meV_per_atom": 41, "magnetic_order": "none"}, "notes_on_the_results": {"notes": ["Its lines under 50 cm⁻¹ aren't counted among the strongest, in the shares or in the efficiencies. They lie close to the laser's own line, and their areas go nearly as the inverse square of an unsure frequency. As calculated, and in percent of the strongest line above 50 cm⁻¹, those areas are 57 at 29 and 4 at 36 cm⁻¹.", "A spectrum might not resolve the strongest and the line at 329.5 cm⁻¹. As one line, they would have an efficiency of 6766 × 10⁻⁹ per cm and steradian, but only vibrations that symmetry makes equal count as one line here.", "In the vibration at 328 cm⁻¹, with the largest move of an atom taken as 0.1 Å, the first-order changes of length include 0.00 to +0.13 Å for Se–S (2.22 to 2.23 Å long).", "For the three strongest lines above 50 cm⁻¹, the sites with at least 15% of the kinetic energy are: S (76%) and Se2 (20%) in the A line at 328 cm⁻¹; S (75%) and Se1 (23%) in the A line at 349 cm⁻¹; Se2 (46%) and Se1 (42%) in the A line at 159 cm⁻¹. An element's sites are numbered in the structure's order.", "With a least direct gap of only 1.63 eV in r²SCAN+rVV10, the Raman strengths are rough, and in our test a gap of 1.2 eV gave ZnO the wrong strongest line. They grow fast as a gap narrows, so any error in the gap shows in them, and a laser of 2.33 eV that is near the real gap, or above it, gives other strengths, by resonance.", "A separate calculation of its harmonic spectrum, by frozen waves, found no imaginary mode at its own wavevectors.", "The remaining notes are on the crystal's structure and ground state.", "Another structure of this formula, one built by analogy with a form of TeSe₂, in space group C2, lies 6 meV per atom below the crystal."]}, "run_times": {"this_property": ["r²SCAN+rVV10 finite-difference Γ-point phonons with their ground state (6 atoms, 108 k-points): 54 s on 16 vCPUs (AMD EPYC).", "r²SCAN DFPT permittivity and Born charges with their ground state (6 atoms, 108 k-points, further k-points of its own for the field's response): 41 s on 16 vCPUs (AMD EPYC).", "r²SCAN DFPT Raman tensors and χ⁽²⁾ with their ground state (6 atoms, 90 k-points, 224-point k-mesh for the density and further k-points of its own for the field's response): 1.8 min on 16 vCPUs (AMD EPYC).", "Together these used 54 vCPU-minutes."]}}